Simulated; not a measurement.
{"formula": "Cs2ThI5Cl", "space_group": "I4mm", "property": "relaxed structure and formation energy", "method": {"name": "r²SCAN+rVV10", "program": "our DFT code"}, "notes": ["A learned potential took the relaxation's first steps, and DFT finished it. No distortion of lower symmetry was looked for, except any that an order of spins or orbitals brings, so the crystal may be unstable against one.", "The values with spin–orbit coupling rest on a further run, with no atom moved. All the others leave it out. In our tests on ThN and ThTe, the coupling raised the formation energy by 0.01 eV per atom in our DFT code, but by 0.06 and 0.03 in VASP.", "The hull is built from a list of measured and predicted phases of these elements, in the same method. Most of those were relaxed by a learned potential and then loosely by DFT, which in a few left the potential's cell as it was.", "In our tests the cohesive energies of Th to Cm missed by up to 1 eV per atom.", "A label such as I1 counts that element's sites, in the structure's order.", "The formation energy is relative to bcc Cs, fcc Th, solid I₂ and Cl₂ molecules.", "Thorium has no stable isotope, so this crystal is radioactive.", "The gap of a halide in r²SCAN+rVV10 is typically 25 to 35% too narrow, by our tests.", "With spin–orbit coupling a gap in r²SCAN+rVV10 is usually too narrow, so it needn't be nearer the real one than the gap without."], "structure": {"cell": {"a": 8.465, "c": 11.425}, "sites": [["Cs", "4b", 0, 0.5, 0], ["Th", "2a", 0, 0, 0.2431], ["I", "2a", 0, 0, 0.51], ["I", "8c", 0.2564, 0.2564, 0.2523], ["Cl", "2a", 0, 0, 0.0121]], "relaxed_in": "r²SCAN+rVV10", "before_relaxation": {"source": "a calculated one from the Alexandria database", "space_group": "I4mm", "cell": {"a": 8.766, "c": 11.857}, "sites": [["Cs", "4b", 0, 0.5, 0], ["Th", "2a", 0, 0, 0.247], ["I", "2a", 0, 0, 0.5065], ["I", "8c", 0.2494, 0.2494, 0.2522], ["Cl", "2a", 0, 0, 0.0246]]}}, "values": {"formation_energy_eV_per_atom": -1.781, "energy_above_hull_meV_per_atom": 13, "cohesive_energy_eV_per_atom": 3.61, "band_gap_eV": 3.37, "gap_is_direct": true, "least_direct_gap_eV": 3.37, "density_g_per_cm3": 4.74, "volume_Å3_per_atom": 45.48, "magnetic_order": "none", "formation_energy_with_spin_orbit_eV_per_atom": -1.771, "band_gap_with_spin_orbit_eV": 3.12, "least_direct_gap_with_spin_orbit_eV": 3.12, "dimensions_of_bonding": 3, "is_polar": true, "nearest_neighbours_Å": {"Th–Cl": 2.64, "Th–I": 3.05, "Cs–I": 4.12}, "neighbours": {"Cs": "10 I (4 at 4.12, 4 at 4.16 and 2 at 4.23 Å) and 2 Cl at 4.23 Å [CsI₁₀Cl₂ cuboctahedron]", "Th": "1 Cl at 2.64 Å and 5 I (1 at 3.05 and 4 at 3.07 Å) [ThClI₅ octahedron]", "I1": "1 Th at 3.05 Å and 4 Cs at 4.23 Å", "I2": "1 Th at 3.07 Å and 4 Cs (2 at 4.12 and 2 at 4.16 Å)", "Cl": "1 Th at 2.64 Å and 4 Cs at 4.23 Å"}, "lowest_mixture_of_other_formulas": [{"formula": "Cs2ThI6", "space_group": "Fm-3m", "share_of_atoms": 0.833, "formation_energy_eV_per_atom": -1.638, "structure_is_from": "OQMD"}, {"formula": "Cs2ThCl6", "space_group": "Cmcm", "share_of_atoms": 0.167, "formation_energy_eV_per_atom": -2.572, "structure_is_from": "our own calculations"}], "energy_above_that_mixture_meV_per_atom": 13}, "notes_on_the_results": {"notes": ["Another structure of this formula, one from our own calculations in space group Cm, lies 6 meV per atom below the crystal. That structure has a formation energy of −1.786 eV per atom and 45.4 Å³ per atom, and is listed with 9 atoms in its primitive cell. On its own mesh of k-points, that structure's gap is 3.5 eV in r²SCAN+rVV10.", "No moments survive from a start with parallel spins.", "The band gap is direct, at Γ."], "on_the_method": {"known_error": "On compounds with a large volume per atom in our tests, it missed measured formation enthalpies by 0.06 eV per atom and volumes by 1.7% on average. Its competing phases and elements may have used any of our builds. Put on one zero, their energies agreed within 0.13 meV per atom in nine of ten, but about one magnetic run in fifty ended in another state."}}, "run_times": {"relaxation_and_ground_state": ["The learned potential PET-MAD, first guess at the structure, which DFT may not use (9 atoms): 11 s on 4 vCPUs (AMD EPYC).", "Our DFT code, r²SCAN+rVV10 single point, 2 runs (9 atoms): 10 s (16 k-points) and 19 s (3×3×3 k-mesh, spin-polarised) on 4 vCPUs (Intel Xeon).", "Our DFT code, r²SCAN+rVV10 relaxation (9 atoms, 3×3×3 k-mesh, 6 steps): 29 s on 4 vCPUs (Intel Xeon).", "Our DFT code, r²SCAN+rVV10 relaxation (9 atoms, 5×5×5 k-mesh, 2 steps): 15 s on 16 vCPUs (Intel Xeon).", "Our DFT code, r²SCAN+rVV10 single point with band energies, 2 runs (9 atoms, 3×3×3 k-mesh): 9 s (bands at 3 k-points) and 28 s (bands at 37 k-points) on 4 vCPUs (Intel Xeon).", "Our DFT code, r²SCAN+rVV10+SOC single point with band energies, 2 runs (9 atoms, 16 k-points): 10 s (with a search for the band edges over many further k-points) and 12 s (bands at 8 k-points) on 16 vCPUs.", "Together these used 17 vCPU-minutes."]}}